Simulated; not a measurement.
{"material": "Zr5Rh2In4", "space_group": "Pbam (55)", "method": "Plane-wave PAW DFT in our DFT code, on a perfect, fully ordered crystal, which may really be disordered, or stable only at another pressure or temperature. The main method, r²SCAN, relaxed it at 0 K within its space group, and searched its primitive cell for a lower electronic or magnetic state. Its Fermi surface is in r²SCAN, PBEsol, LAK (the meta-GGA of Lebeda, Aschebrock and Kümmel), HSE06 and r²SCAN with spin–orbit coupling, all from that structure and any moments, with no further search. Spin–orbit coupling is left out unless it's named. The interpolated bands were cut into sheets at a row of energies, for a thermal mean at 295 K, and Chambers's formula was summed over the electrons' semiclassical orbits on them, without magnetic breakdown. Except in any section on phonons, the scattering isn't calculated. Every state is assumed to have either the same mean free path λ or the same relaxation time, whose size then cancels from the weak-field Hall coefficient. In r²SCAN with spin–orbit coupling the sheets are the program's coarser ones, since the run with the usual ones failed. The Hall tensors for assumed scattering in r²SCAN, PBEsol, LAK, HSE06 and r²SCAN with spin–orbit coupling, at 295 and 0 K, and any bands' parts of them, come instead from further runs, in which our own code summed the weak-field limit of Chambers's formula over the sheets' triangles, with no orbits. Those sheets were cut at the usual accuracy.", "definitions": "The Hall tensor R is that of E = (R B) × J, and is negative for electrons. Its mean is a third of its trace. The Hall density is 1/|eR|, from that mean, and counts the carriers only for a single round pocket. ρλ is the resistivity times an equal path, and its mean is that of the mean conductivity. The Hall mobility is the size of the mean R over the mean resistivity, so in an anisotropic metal it mixes directions. It's left out where the anisotropy is extreme, or puts it above the mobility for every choice of axes. The ballistic conductance is per area of the named plane. x lies along a, y in the plane of a and b, and z at right angles to both.", "tests": "Our tests, as shares of a Hall tensor's largest component (or of 0.5e-10 m³/C, if that is more), for assumed scattering: in the main method, finer meshes and sheets moved about 4,000 metals' tensors at 0 K by a median 0.3%, about one in 100 by over 10%, and the worst by 56%. Our own sum over the triangles stands in for the orbits where the usual sheets failed, where ρλ differs over tenfold between directions, or where the tensors at 0 and 295 K lie very far apart. In PBEsol, VASP with BoltzTraP2 repeated 131 cells of up to 8 atoms within a median 2.5% for equal paths and 5% for equal times, though a tenth were over about 20% off, and the worst 73%. The finer settings moved the mean transverse magnetoresistance at 100 T nm by a median 0.3% of itself and up to 20%, where it's over 0.001%. HSE06's k-mesh is twice as coarse as the others', and neither it nor the phonons' meshes were tested.", "lab_check": "Our Hall coefficients missed their lab check, which was fixed beforehand for equal paths. In 15 nonmagnetic compounds at room temperature, two of them silicides and none an aluminide, the main method's differed from the measured ones by a median 59%, with one sign wrong, and 5 of 14 elements' signs were wrong too. For equal times the compounds' differed by 57%, with no sign wrong. With the phonons' own scattering they differed by 39%, with no sign wrong, in the 14 that gave a value. Most of the measurements are of films or were read off figures, and three doubtful ones were left out. Other studies of three of our worst misses, which we looked for only afterwards, differ from those used by up to tenfold and lie nearer to ours, so these figures may overstate our errors up to twofold.", "series": ["Crystals in Pbam with 4+4 In, 4 Rh and 2+4+4 X in the primitive cell: Hall coefficients"], "doubts": ["Some of these results are doubtful; see the notes after them."], "with_the_phonons'_scattering": "Its phonons weren't calculated, so its stability is unchecked too.", "Hall_coefficient_at_295_K_for_assumed_scattering_1e-10_m3_C": {"r²SCAN": {"equal_mean_free_paths": {"field along a": -12.0, "field along b": -6.93, "field along c": -67.8, "mean": -28.9}, "equal_relaxation_times": {"field along a": -8.4, "field along b": -4.01, "field along c": -44.0, "mean": -18.8}}, "PBEsol": {"equal_mean_free_paths": {"field along a": -12.5, "field along b": -7.17, "field along c": -47.4, "mean": -22.4}, "equal_relaxation_times": {"field along a": -10.5, "field along b": -4.21, "field along c": -41.0, "mean": -18.6}}, "LAK": {"equal_mean_free_paths": {"field along a": -12.3, "field along b": -6.96, "field along c": -33.0, "mean": -17.4}, "equal_relaxation_times": {"field along a": -7.37, "field along b": -3.27, "field along c": -3.24, "mean": -4.62}}, "HSE06": {"equal_mean_free_paths": {"field along a": -12.0, "field along b": -7.12, "field along c": -74.0, "mean": -31.0}, "equal_relaxation_times": {"field along a": -6.56, "field along b": -3.53, "field along c": -35.5, "mean": -15.2}}, "r²SCAN with spin–orbit coupling": {"equal_mean_free_paths": {"field along a": -12.2, "field along b": -6.87, "field along c": -78.9, "mean": -32.7}, "equal_relaxation_times": {"field along a": -8.16, "field along b": -4.08, "field along c": -51.6, "mean": -21.3}}}, "its_mean_for_equal_paths": {"sign": "All 5 methods with a value have it negative, though they share that assumption.", "range_across_methods_1e-10_m3_C": 15.3, "as_percent_of_their_mean_size": 58.0}, "from_that_mean": {"r²SCAN": {"sign": "as of electrons", "Hall_density_1e22_per_cm3": 0.216, "Hall_density_per_atom": 0.0444, "Hall_mobility_for_each_nm_of_path_cm2_V_s": 8.17}, "PBEsol": {"sign": "as of electrons", "Hall_density_1e22_per_cm3": 0.279, "Hall_density_per_atom": 0.0574, "Hall_mobility_for_each_nm_of_path_cm2_V_s": 6.47}, "LAK": {"sign": "as of electrons", "Hall_density_1e22_per_cm3": 0.358, "Hall_density_per_atom": 0.0737, "Hall_mobility_for_each_nm_of_path_cm2_V_s": 4.88}, "HSE06": {"sign": "as of electrons", "Hall_density_1e22_per_cm3": 0.201, "Hall_density_per_atom": 0.0414}, "r²SCAN with spin–orbit coupling": {"sign": "as of electrons", "Hall_density_1e22_per_cm3": 0.191, "Hall_density_per_atom": 0.0393, "Hall_mobility_for_each_nm_of_path_cm2_V_s": 9.12}}, "by_band_in_r²SCAN_for_equal_paths": {"about": "The bands near the Fermi level, upwards in energy, but for those with next to no part. Two that a screw axis sticks together on a face of the zone count as one.", "bands": [{"percent_of_the_conductivity": 0.2, "part_of_the_mean_Hall_coefficient_1e-10_m3_C": 0.752}, {"percent_of_the_conductivity": 33.0, "part_of_the_mean_Hall_coefficient_1e-10_m3_C": 4.98}, {"percent_of_the_conductivity": 35.6, "part_of_the_mean_Hall_coefficient_1e-10_m3_C": -22.9}, {"percent_of_the_conductivity": 29.5, "part_of_the_mean_Hall_coefficient_1e-10_m3_C": 5.6}, {"percent_of_the_conductivity": 1.6, "part_of_the_mean_Hall_coefficient_1e-10_m3_C": -17.3}]}, "magnetoresistance": {"about": "The rise of the resistivity in a field, in % and to no finer than 0.001, for equal paths. It depends only on the field times the path. A mean is over fields and currents along x, y and z. These values have no lab check.", "transverse_mean": {"r²SCAN": {"100 T nm": 5.4, "1000 T nm": 130.0}, "PBEsol": {"100 T nm": 5.0, "1000 T nm": 130.0}, "LAK": {"100 T nm": 5.3, "1000 T nm": 130.0}, "HSE06": {"100 T nm": 5.6, "1000 T nm": 130.0}, "r²SCAN with spin–orbit coupling": {"100 T nm": 5.7, "1000 T nm": 170.0}}, "longitudinal_mean": {"r²SCAN": {"100 T nm": 2.1, "1000 T nm": 24.0}, "PBEsol": {"100 T nm": 1.8, "1000 T nm": 25.0}, "LAK": {"100 T nm": 2.1, "1000 T nm": 25.0}, "HSE06": {"100 T nm": 2.1, "1000 T nm": 23.0}, "r²SCAN with spin–orbit coupling": {"100 T nm": 1.6, "1000 T nm": 17.0}}, "in_r²SCAN_at_100_T_nm": {"field along x": {"current along x": 2.2, "current along y": 8.5, "current along z": 0.21}, "field along y": {"current along x": 11.0, "current along y": 3.8, "current along z": 0.41}, "field along z": {"current along x": 4.3, "current along y": 8.3, "current along z": 0.16}}}, "Fermi_surface": {"r²SCAN": {"rho_lambda_1e-16_ohm_m2": {"along a": 82.5, "along b": 164.0, "along c": 15.0, "mean": 35.4}, "mean_speed_1e5_m_s": 4.69, "ballistic_conductance_1e15_S_m2": {"(001)": 0.365, "(100)": 0.117, "(010)": 0.0804, "(110)": 0.112, "(101)": 0.336, "(011)": 0.359, "(111)": 0.332}}, "PBEsol": {"rho_lambda_1e-16_ohm_m2": {"along a": 76.9, "along b": 128.0, "along c": 15.2, "mean": 34.6}, "mean_speed_1e5_m_s": 4.03, "ballistic_conductance_1e15_S_m2": {"(001)": 0.365, "(100)": 0.125, "(010)": 0.0952, "(110)": 0.12, "(101)": 0.337, "(011)": 0.359, "(111)": 0.333}}, "LAK": {"rho_lambda_1e-16_ohm_m2": {"along a": 84.1, "along b": 179.0, "along c": 15.0, "mean": 35.7}, "mean_speed_1e5_m_s": 4.96, "ballistic_conductance_1e15_S_m2": {"(001)": 0.363, "(100)": 0.114, "(010)": 0.0756, "(110)": 0.109, "(101)": 0.335, "(011)": 0.357, "(111)": 0.33}}, "HSE06": {"rho_lambda_1e-16_ohm_m2": {"along a": 89.8, "along b": 209.0, "along c": 15.0, "mean": 36.4}, "mean_speed_1e5_m_s": 5.77, "ballistic_conductance_1e15_S_m2": {"(001)": 0.361, "(100)": 0.109, "(010)": 0.0696, "(110)": 0.104, "(101)": 0.333, "(011)": 0.355, "(111)": 0.328}}, "r²SCAN with spin–orbit coupling": {"rho_lambda_1e-16_ohm_m2": {"along a": 88.2, "along b": 183.0, "along c": 14.9, "mean": 35.8}, "mean_speed_1e5_m_s": 4.62, "ballistic_conductance_1e15_S_m2": {"(001)": 0.364, "(100)": 0.111, "(010)": 0.0735, "(110)": 0.106, "(101)": 0.335, "(011)": 0.358, "(111)": 0.331}}}, "at_0_K": {"Hall_coefficient_1e-10_m3_C": {"r²SCAN": {"equal_mean_free_paths": {"field along a": -13.3, "field along b": -6.7, "field along c": -99.2, "mean": -39.7}, "equal_relaxation_times": {"field along a": -8.87, "field along b": -2.9, "field along c": -72.1, "mean": -28.0}}}, "largest_change_of_a_component_with_finer_meshes_and_sheets_in_r²SCAN": {"equal_mean_free_paths": {"1e-10_m3_C": 0.55, "percent_of_the_largest_component": 0.6}, "equal_relaxation_times": {"1e-10_m3_C": 0.5, "percent_of_the_largest_component": 0.7}}}, "copper_calculated_likewise": {"Hall_coefficient_at_295_K_1e-10_m3_C": {"with_the_phonons'_scattering": {"r²SCAN": -0.399, "PBEsol": -0.389, "RPBE": -0.477}, "equal_mean_free_paths": {"r²SCAN": -0.357, "PBEsol": -0.358, "LAK": -0.35, "HSE06": -0.375}, "equal_relaxation_times": {"r²SCAN": -0.452, "PBEsol": -0.453, "LAK": -0.444, "HSE06": -0.472}}, "transverse_magnetoresistance_at_100_T_nm_percent": {"r²SCAN": 0.027, "PBEsol": 0.027, "LAK": 0.027, "HSE06": 0.028}}, "structure_in_r²SCAN": {"conventional_cell": {"lengths_A": [7.605, 17.4766, 3.4053], "angles_deg": [90.0, 90.0, 90.0]}, "primitive_vectors_A": [[7.605, 0.0, 0.0], [0.0, 17.4766, 0.0], [0.0, 0.0, 3.4053]], "fractional_sites": [["Zr", 0.0, 0.0, 0.0], ["Zr", 0.5, 0.5, 0.0], ["Zr", 0.1388, 0.4194, 0.0], ["Zr", 0.8612, 0.5806, 0.0], ["Zr", 0.3612, 0.9194, 0.0], ["Zr", 0.6388, 0.0806, 0.0], ["Zr", 0.2389, 0.722, 0.0], ["Zr", 0.7611, 0.278, 0.0], ["Zr", 0.2611, 0.222, 0.0], ["Zr", 0.7389, 0.778, 0.0], ["Rh", 0.0529, 0.3069, 0.5], ["Rh", 0.9471, 0.6931, 0.5], ["Rh", 0.4471, 0.8069, 0.5], ["Rh", 0.5529, 0.1931, 0.5], ["In", 0.0597, 0.8501, 0.5], ["In", 0.9403, 0.1499, 0.5], ["In", 0.4403, 0.3501, 0.5], ["In", 0.5597, 0.6499, 0.5], ["In", 0.1983, 0.5676, 0.5], ["In", 0.8017, 0.4324, 0.5], ["In", 0.3017, 0.0676, 0.5], ["In", 0.6983, 0.9324, 0.5]]}, "notes_on_the_results": {"doubts": ["In HSE06 the program warned of a possible lower state, with a gap or unpaired spins, though true metals can get that warning too. None was searched for.", "In r²SCAN its ρλ differs 11-fold between directions, so a polycrystal's Hall coefficient can lie far from this mean."]}, "run_times": ["r²SCAN relaxation of the crystal, with a search for lower electronic states, in our DFT code (22 atoms): 262 s on 32 vCPUs (AMD EPYC).", "r²SCAN Fermi sheets at 295 K, with their orbits in a magnetic field, in our DFT code (22 atoms): 399 s on 16 vCPUs (AMD EPYC).", "r²SCAN Fermi sheets at 0 K, with their orbits in a magnetic field, in our DFT code, 2 runs (22 atoms): 84 to 461 s each on 16 vCPUs (Intel Xeon).", "PBEsol Fermi sheets at 295 K, with their orbits in a magnetic field, in our DFT code (22 atoms): 347 s on 16 vCPUs (AMD EPYC).", "LAK Fermi sheets at 295 K, with their orbits in a magnetic field, in our DFT code (22 atoms): 519 s on 16 vCPUs (AMD EPYC).", "HSE06 Fermi sheets at 295 K, with their orbits in a magnetic field, in our DFT code (22 atoms): 747 s on 16 vCPUs (AMD EPYC 9755).", "r²SCAN with spin–orbit coupling Fermi sheets at 295 K, with their orbits in a magnetic field, in our DFT code, in which at least one calculation stopped for want of memory: 737 s on 16 vCPUs (Intel Xeon).", "r²SCAN with spin–orbit coupling Fermi sheets at 295 K, with their orbits in a magnetic field, in our DFT code (22 atoms): 189 s on 16 vCPUs (Intel Xeon).", "r²SCAN Fermi sheets at 295 K, for the sum over their triangles, in our DFT code (22 atoms): 517 s on 16 vCPUs (Intel Xeon).", "PBEsol Fermi sheets at 295 K, for the sum over their triangles, in our DFT code (22 atoms): 343 s on 16 vCPUs (AMD EPYC).", "LAK Fermi sheets at 295 K, for the sum over their triangles, in our DFT code (22 atoms): 306 s on 16 vCPUs (AMD EPYC).", "HSE06 Fermi sheets at 295 K, for the sum over their triangles, in our DFT code (22 atoms): 946 s on 16 vCPUs (Intel Xeon).", "r²SCAN with spin–orbit coupling Fermi sheets at 295 K, for the sum over their triangles, in our DFT code, in which at least one calculation stopped for want of memory (22 atoms): 342 s on 16 vCPUs (AMD EPYC).", "r²SCAN with spin–orbit coupling Fermi sheets at 295 K, for the sum over their triangles, in our DFT code (22 atoms): 847 s on 32 vCPUs (AMD EPYC).", "r²SCAN Fermi sheets at 0 K, for the sum over their triangles, in our DFT code (22 atoms): 197 s on 16 vCPUs (Intel Xeon)."]}